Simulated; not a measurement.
{"formula": "Pd7Cu3", "space_group": "C2/m", "property": "plasma frequency and Fermi velocity", "method": {"name": "r²SCAN", "program": "The DFT code and BoltzTraP2 26.3.1", "known_error": "In our tests on 28 metals, its plasma frequencies missed the measured ones by 13% in the median and were mostly too high, most of all in the magnets Fe and FeSn, at 1.7 and 2.6 times the measured."}, "notes": ["The sums over the Fermi surface are at 300 K, without spin–orbit coupling. The plasma frequency is Drude's, unscreened. All electrons are taken to have one mean free path λ, which isn't calculated. Correlations that make electrons heavier are left out."], "caution": "Some of these results are doubtful; see the notes after them.", "structure": {"cell": {"a": 13.875, "b": 3.81, "c": 5.402, "beta": 101.85}, "sites": [["Pd", "2a", 0, 0, 0], ["Pd", "4i", 0.2013, 0, 0.6082], ["Pd", "4i", 0.3962, 0, 0.1937], ["Pd", "4i", 0.4013, 0, 0.6959], ["Cu", "2c", 0, 0, 0.5], ["Cu", "4i", 0.2003, 0, 0.1005]], "relaxed_in": "r²SCAN", "starting_structure": "a calculated one from the Alexandria database"}, "values": {"plasma_frequency_eV": 4.88, "rms_fermi_velocity_1e5_m_per_s": 3.54, "resistivity_times_mean_free_path_1e-16_ohm_m2": 9.38, "lowest_plasma_frequency_eV": 4.4, "highest_plasma_frequency_eV": 5.19, "resistivity_times_mean_free_path_along_best_axis_1e-16_ohm_m2": 8.06, "resistivity_times_mean_free_path_along_worst_axis_1e-16_ohm_m2": 12.4}, "ground_state": {"method": "r²SCAN", "program": "dft", "energy_above_hull_meV_per_atom": 9, "magnetic_order": "none"}, "notes_on_the_results": {"notes": ["The plasma frequency is 5.19 eV at 10° from c, 5.01 along b and 4.40 at 10° from the normal to the bc plane, with a root mean square of 4.88. On their own k-mesh, these sums have 1.02 states per eV and atom at the Fermi level.", "The resistivity times λ is 8.06 × 10⁻¹⁶ Ω m² at 7° from c, 8.71 along b and 12.4 at 7° from the normal to the bc plane, with a harmonic mean of 9.38.", "These figures aren't quite converged: between the two densest k-meshes that were used, the lowest, the middle and the highest plasma frequency differ by 0.11, 0.18 and 0.21 eV, and their root mean square by 3%.", "A check of the slopes at some points suggests that the interpolation makes the plasma frequency about 3% too low."]}, "run_times": {"this_property": ["r²SCAN single point with band energies, 23 runs (10 atoms, 360 k-points): from 11 s (bands at 163 k-points) to 33 s (bands at 320 k-points) on 16 vCPUs, summing to 6.3 min.", "BoltzTraP2, band interpolation and Boltzmann transport, 4 runs (10 atoms): from 9 s (9 bands, 163 irreducible k-points) to 83 s (10 bands, 3,128 irreducible k-points) on 4 vCPUs (AMD EPYC), summing to 2.0 min.", "BoltzTraP2, band interpolation and Boltzmann transport (10 atoms, 10 bands, 8,696 irreducible k-points): 3.6 min on 32 vCPUs (AMD EPYC).", "Together these used 3.8 vCPU-hours."]}}